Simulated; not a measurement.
{"formula": "Na4Ac3PuS8", "space_group": "R-3m", "property": "effective masses", "method": {"name": "r²SCAN+rVV10 without spin–orbit coupling or phonons, as the bare bands' conductivity masses, averaged over each edge's carriers at 300 K", "program": "The DFT code and BoltzTraP2 26.3.1"}, "notes": ["A carrier's mass is the harmonic mean over directions.", "The distance to the next band is the least at one k-point, among the states within 0.1 eV of the edge.", "The masses are averaged over magnetic domains.", "A density-of-states mass is that of one band with both spins which would hold as many carriers.", "The moments are held in their order, which a real crystal may have lost at 300 K. Another order, even of nearly the same energy, can halve or double a heavy mass.", "Values are capped at 50 mₑ. A heavier mass is only rough, and the interpolation's noise can make it far too light.", "The calculated cell is nearly 4 copies of a smaller one. That folds the bands, so the next band can be the same one, brought from another wavevector.", "In reality an actinide's 5f bands are much changed by spin–orbit coupling and by correlation, which are left out, so the figures for any edge that is made of them are only a rough guide.", "The remaining notes are on the crystal's structure and ground state.", "A partly filled 5f shell has several states in r²SCAN, and a calculation can end in one that is up to 0.1 eV per atom above the lowest, with another gap and another ranking of the magnetic orders.", "r²SCAN puts the filled 5f levels of plutonium too high and the empty ones too low, so the real gap may be much wider than r²SCAN's.", "With spin–orbit coupling a gap in r²SCAN+rVV10 is usually too narrow, so it needn't be nearer the real one than the gap without.", "r²SCAN+rVV10 can choose the wrong magnetic order, or give one to a crystal that really has none."], "caution": "Some of these results are doubtful; see the notes after them.", "values": {"electron_mass_mₑ": 11, "electron_masses_by_direction_mₑ": {"in the ab plane": 7.5, "along c": "over 50"}, "electron_density_of_states_mass_mₑ": 9.4, "effective_density_of_conduction_states_at_300_K_per_cm3": 7.3e+20, "distance_to_the_next_conduction_band_of_its_spin_eV": 0.0, "distance_to_the_conduction_bottom_of_the_other_spin_eV": 0.7, "hole_mass_mₑ": "over 50", "hole_masses_by_direction_mₑ": {"in the ab plane": "over 50", "along c": "over 50"}, "hole_density_of_states_mass_mₑ": 13, "effective_density_of_valence_states_at_300_K_per_cm3": 1.1e+21, "distance_to_the_next_valence_band_of_its_spin_eV": 0.1, "distance_to_the_valence_top_of_the_other_spin_eV": 1.4}, "structure": {"cell": {"a": 8.562, "c": 19.725}, "sites": [["Na", "3a", 0, 0, 0], ["Na", "9e", 0.5, 0, 0], ["Ac", "9d", 0.5, 0, 0.5], ["Pu", "3b", 0, 0, 0.5], ["S", "6c", 0, 0, 0.2494], ["S", "18h", 0.1602, 0.8398, 0.5802]], "relaxed_in": "r²SCAN+rVV10", "starting_structure": "a calculated one from the Alexandria database"}, "ground_state": {"method": "r²SCAN+rVV10", "program": "dft", "energy_above_hull_meV_per_atom": 16, "magnetic_order": "ferromagnetic", "kind_of_order_is_decided_in_this_method": false}, "notes_on_the_results": {"notes": ["Electrons: 7.54 mₑ in the ab plane and 79 along c, with a harmonic mean of 10.8. Their density-of-states mass, that of one band with both spins which would hold as many carriers as all their valleys do, is 9.44 mₑ. At the edge's own wavevector, the next band of its spin lies 0.16 eV higher. Among the states within 0.1 eV of the edge, that vertical distance falls to zero. The other spin's edge lies about 0.70 eV higher.", "Holes: 180 mₑ in the ab plane and 680 along c, with a harmonic mean of 240. Their density-of-states mass, that of one band with both spins which would hold as many carriers as all their valleys do, is 12.5 mₑ. At the edge's own wavevector, the next band of its spin lies 0.10 eV lower. Among the states within 0.1 eV of the edge, that vertical distance is no smaller. The other spin's edge lies about 1.40 eV lower.", "The gap of these bands, 0.97 eV, is well under HSE06's, 2.75, so their edges may be other states than the real ones, or have other shapes.", "The remaining notes are on the crystal's structure and ground state.", "The ground state's moments on plutonium are the spins alone, without the orbital moments that spin–orbit coupling brings. The real moments on plutonium, and their order, may be quite different, or they may vanish.", "The magnetic order is undecided, since the lowest states are too close to rank with confidence. The spins lie 8.2 Å or more apart and hardly couple, so they would be paramagnetic at all but the lowest temperatures."], "on_the_method": {"known_error": "We have no test on magnets or on bands as narrow as its electrons' and holes', whose masses depend strongly on the functional, and whose real carriers often hop as small polarons."}}, "run_times": {"this_property": ["r²SCAN+rVV10 single point with band energies, 5 runs (16 atoms, 105 k-points, spin-polarised): from 88 s (bands at 1 k-point) to 6.6 min (bands at 275 k-points) on 16 vCPUs (Intel Xeon), summing to 17 min.", "BoltzTraP2, band interpolation and Boltzmann transport (16 atoms, 5 bands, 274 irreducible k-points): 2 s on 4 vCPUs (AMD EPYC).", "Together these used 4.5 vCPU-hours."]}}